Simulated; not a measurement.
{"molecule": "MnCl2", "what": "How manganese dichloride ionises, takes up an electron and breaks into ions, in the gas", "formula": "Cl2Mn", "about": "Each species is calculated as one molecule in vacuum, in its lowest form found. Molecules are chosen to fill series, and some have never been made.", "series": ["The ions of MCl2, in the gas", "The ions of MnX2, in the gas", "The ions of MnClₙ, in the gas", "Ions by the loss of Cl from MCl2, in the gas", "Ions by the loss of X from MnX2, in the gas", "Ions by the loss of Cl from MnClₙ, in the gas"], "method": {"program": "PySCF 2.15.1, with density fitting. Our own code converges most of its orbitals, by direct minimisation, moves the atoms, and does some of its sums in a faster order.", "structures": "Relaxed in ωB97X-D3(BJ) and def2-TZVP (def2-SVP on C and H past 12 atoms), with core potentials beyond Kr, and with diffuse s and p functions for an anion. Differences of its forces gave the harmonic vibrations. Hirshfeld's charges and spins rest on spherical, spin-restricted Hartree–Fock atoms in their ground configurations, with fractional fillings.", "search": "A neutral's shapes, conformers and spins were searched with the learned potential OrbMol-v2, and then with DFT. Each ion was relaxed in its likely spins, first in def2-SVP, from the neutral's structure, from forms that the potential proposed and, with up to 8 atoms, from stretched and bent ones. It's the lowest form that any start reached, even if its bonds changed. Other isomers weren't searched for, and may lie lower.", "energies": "Differences of single points on those structures, with all electrons and scalar relativity (X2C), in x2c-TZVPPall with diffuse s, p and d functions (on H, x2c-TZVPall with a diffuse s). Each electronic state is the lowest found in ωB97X-D3(BJ), and the other methods start from it. Open shells are unrestricted, and so is a singlet where that was found to lower it. The main method is ωB97M-V, whose VV10 term is added after convergence, and B2GP-PLYP is a double hybrid. Each species has the spin that is lowest in ωB97M-V, unless all three other functionals put another lower. PBE0, and r²SCAN more so, tend to spread a hole or an extra electron too widely, which makes such ions too stable. An anion counts only if it holds its electron, in ωB97M-V and at its own structure, since the energy of one that doesn't depends on the basis.", "CCSD(T)": "On BHandHLYP's determinant of the same state, in x2c-QZVPPall with diffuse s to f functions (on H, x2c-TZVPPall with diffuse s and p). The empty orbitals are cut to the natural ones with fillings over about 10⁻⁴, and MP2 adds the rest. The valence is correlated, with the outer core of groups 1 to 12 and the filled d shell of groups 13 and 14. It isn't extrapolated to a complete basis.", "shared_terms": "Every method's value includes the same spin–orbit shift, from two-component X2C with Boettger's screening, in a split-valence basis, with 30% exact and 70% non-collinear Slater exchange, whose spin part is scaled where a transition metal's spin would otherwise change. In tests that scaling itself lowered a state by up to 0.14 eV (2% of an ionisation energy), and which states had it isn't recorded. The shift can also miss much of a degenerate level's lowering, which matters most in small radicals of heavy metals. Adiabatic values and thresholds are for 0 K, with the same unscaled zero-point energies. Vertical ones have none. An affinity is positive where the anion lies below the neutral.", "neutrals_whose_search_was_refined_in_PBE0-D3(BJ)_in_dft": ["MnCl2", "MnCl"]}, "checks_against_measurements": ["On 24 measured vertical ionisation energies of transition metals' compounds (d⁰ and d¹⁰ halides and oxides, metallocenes and two carbonyls), ωB97M-V is off by a mean of 0.22 eV (2.3%), which passes the limit of 5% that was set beforehand, as do its trends. It had no case like this one, so this counts as unchecked.", "On 23 measured adiabatic ionisation energies of transition metals' compounds (small oxides, carbonyls, Cp compounds and three monofluorides), ωB97M-V is off by a mean of 0.22 eV (2.9%), which passes the limit of 5% that was set beforehand, as do its trends. It had no case like this one, so this counts as unchecked.", "On 36 measured adiabatic electron affinities of transition metals' compounds (mostly oxides and carbonyls, with only two halides), ωB97M-V is off by a mean of 0.20 eV (9.8%), which passes the limit of 12% that was set beforehand, as do its trends. It had no case like this one, so this counts as unchecked.", "On 14 measured vertical detachment energies (two thirds of them of metal halides' closed-shell anions), ωB97M-V is off by a mean of 0.13 eV (2.7%), but that is too few to judge. It gave no value for 1 more. Its mean signed error is -2.0%, and its largest is 0.22 eV. Its differences between related molecules are 17% off, and 5 of the 5 that are clearly not zero have the right sign. The other methods' mean errors are PBE0-D3(BJ) 11.1% on 14, r²SCAN-D4 15.0% on 14, B2GP-PLYP-D3(BJ) 5.4% on 14, CCSD(T) 1.2% on 14.", "On 16 measured thresholds of dissociative ionisation (of halomethanes, three hydrides and three carbonyls), ωB97M-V is off by a mean of 0.25 eV (2.1%), which passes the limit of 3% that was set beforehand, as do its trends. It had no case like this one, so this counts as unchecked.", "Vertical affinities and the other thresholds have no check of their own."], "check_of_the_search": "120 of these molecules, of up to 25 atoms, were drawn at random and calculated again from other starts, with twice the search. Of 63 main-group ones, 59 kept their ionisation energies and adiabatic affinity within 0.05 eV (about 0.5% of an ionisation energy), and in 1 a value changed by over 0.2 eV or only one search found the ion. Of 57 with a transition metal, 54 kept their ionisation energies and adiabatic affinity within 0.05 eV (about 0.5% of an ionisation energy), and in none a value changed by over 0.2 eV or only one search found the ion.", "check_in_a_second_code": "Psi4 1.11 repeated ωB97M-V's single points for 56 small molecules drawn at random, from its own first guess and with no search for the electronic state. Of 99 adiabatic ionisation energies and affinities, 88 agree within 0.02 eV (about 0.2% of an ionisation energy, or 1% of an affinity), and 9 differ by over 0.1 eV. In 8 of those Psi4's total energies are the higher, as they would be if it stopped in a higher state. The median difference is 0.3 meV. ", "doubts": ["Some of these results are doubtful; see the notes after them."], "ionisation": {"vertical_ionisation_energy": {"eV": {"ωB97M-V": 11.05, "PBE0-D3(BJ)": 10.66, "r²SCAN-D4": 10.37, "B2GP-PLYP-D3(BJ)": 11.0, "CCSD(T)": 11.13}, "agreement": "They agree on its sign, and span 0.76 eV (7% of ωB97M-V's).", "of_which_eV": {"spin–orbit": -0.04}}, "adiabatic_ionisation_energy": {"eV": {"ωB97M-V": 10.76, "PBE0-D3(BJ)": 10.6, "r²SCAN-D4": 10.23, "B2GP-PLYP-D3(BJ)": 10.96, "CCSD(T)": 10.87}, "agreement": "They agree on its sign, and span 0.73 eV (7% of ωB97M-V's).", "of_which_eV": {"zero-point": 0.0, "spin–orbit": 0.0}}, "the_ion's_relaxation_from_the_neutral's_structure_in_ωB97M-V_eV": -0.33, "the_orbital_that_is_emptied_in_ωB97M-V": {"percent_on": {"Cl 3p": 85, "Mn 3d": 14}, "rms_radius_Å": 2.2, "without_that_electron_it_is_a": "quintet"}}, "attachment": {"vertical_electron_affinity": {"eV": {"ωB97M-V": 1.59, "PBE0-D3(BJ)": 1.31, "r²SCAN-D4": 1.32, "B2GP-PLYP-D3(BJ)": 1.25, "CCSD(T)": 1.34}, "agreement": "They agree on its sign, and span 0.34 eV (21% of ωB97M-V's).", "of_which_eV": {"spin–orbit": 0.0}}, "adiabatic_electron_affinity": {"eV": {"ωB97M-V": 1.62, "PBE0-D3(BJ)": 1.33, "r²SCAN-D4": 1.33, "B2GP-PLYP-D3(BJ)": 1.28, "CCSD(T)": 1.35}, "agreement": "They agree on its sign, and span 0.34 eV (21% of ωB97M-V's).", "of_which_eV": {"zero-point": 0.01, "spin–orbit": 0.0}}, "anion's_vertical_detachment_energy": {"eV": {"ωB97M-V": 1.64, "PBE0-D3(BJ)": 1.36, "r²SCAN-D4": 1.38, "B2GP-PLYP-D3(BJ)": 1.3, "CCSD(T)": 1.39}, "agreement": "They agree on its sign, and span 0.34 eV (21% of ωB97M-V's).", "of_which_eV": {"spin–orbit": 0.0}}, "the_ion's_relaxation_from_the_neutral's_structure_in_ωB97M-V_eV": -0.02, "the_extra_electron's_orbital_in_the_relaxed_anion_in_ωB97M-V": {"percent_on": {"Mn 4s": 53, "Mn 3d": 43}, "rms_radius_Å": 1.8, "without_that_electron_it_is_a": "sextet"}}, "breaking": {"a_threshold_is": "The least energy that an electron has to bring, for two parts at rest in their lowest forms. An ion can appear later than that, since no barrier or rate of breaking is calculated, and attachment happens only at the molecule's resonances, which aren't calculated either. A negative threshold means that the step gives out energy. To break a bond into neutrals or an ion pair, an electron usually has to excite the molecule first, which can take several eV more than the energy given. Only the breaks that are listed were calculated, and another, such as one within a ligand or the loss of H2 or HX, may need less.", "breaks": [{"parts": [{"species": "MnCl", "name": "manganese monochloride", "spins": {"MnCl": "septet", "MnCl⁺": "sextet", "MnCl⁻": "sextet"}, "in_ωB97M-V_eV": {"adiabatic ionisation energy": 7.76, "adiabatic electron affinity": 1.54}}, {"species": "Cl", "name": "chlorine atom", "spins": {"Cl": "doublet", "Cl⁺": "triplet", "Cl⁻": "singlet"}, "in_ωB97M-V_eV": {"adiabatic ionisation energy": 12.99, "adiabatic electron affinity": 3.59}}], "thresholds": [{"bond dissociation energy at 0 K": "MnCl2 → MnCl + Cl", "eV": {"ωB97M-V": 4.61, "PBE0-D3(BJ)": 4.48, "r²SCAN-D4": 4.51, "B2GP-PLYP-D3(BJ)": 4.47, "CCSD(T)": 4.5}, "agreement": "They agree on its sign, and span 0.14 eV (3% of ωB97M-V's).", "of_which_eV": {"zero-point": -0.04, "spin–orbit": -0.04}}, {"dissociative ionisation": "e⁻ + MnCl2 → MnCl⁺ + Cl + 2 e⁻", "eV": {"ωB97M-V": 12.36, "PBE0-D3(BJ)": 12.34, "r²SCAN-D4": 12.44, "B2GP-PLYP-D3(BJ)": 12.32, "CCSD(T)": 12.39}, "agreement": "They agree on its sign, and span 0.12 eV (1% of ωB97M-V's).", "of_which_eV": {"zero-point": -0.03, "spin–orbit": -0.04}, "dissociation_energy_of_MnCl2⁺_into_these_in_ωB97M-V_eV": 1.6}, {"dissociative ionisation": "e⁻ + MnCl2 → MnCl + Cl⁺ + 2 e⁻", "eV": {"ωB97M-V": 17.59, "PBE0-D3(BJ)": 17.45, "r²SCAN-D4": 17.54, "B2GP-PLYP-D3(BJ)": 17.36, "CCSD(T)": 17.4}, "agreement": "They agree on its sign, and span 0.23 eV (1% of ωB97M-V's).", "of_which_eV": {"zero-point": -0.04, "spin–orbit": -0.01}, "dissociation_energy_of_MnCl2⁺_into_these_in_ωB97M-V_eV": 6.83}, {"dissociative attachment": "e⁻ + MnCl2 → MnCl⁻ + Cl", "eV": {"ωB97M-V": 3.06, "PBE0-D3(BJ)": 3.27, "r²SCAN-D4": 3.4, "B2GP-PLYP-D3(BJ)": 3.11, "CCSD(T)": 3.09}, "agreement": "They agree on its sign, and span 0.34 eV (11% of ωB97M-V's).", "of_which_eV": {"zero-point": -0.05, "spin–orbit": -0.04}, "dissociation_energy_of_MnCl2⁻_into_these_in_ωB97M-V_eV": 4.68}, {"dissociative attachment": "e⁻ + MnCl2 → MnCl + Cl⁻", "eV": {"ωB97M-V": 1.02, "PBE0-D3(BJ)": 0.96, "r²SCAN-D4": 0.94, "B2GP-PLYP-D3(BJ)": 0.97, "CCSD(T)": 0.98}, "agreement": "They agree on its sign, and span 0.08 eV (8% of ωB97M-V's).", "of_which_eV": {"zero-point": -0.04, "spin–orbit": 0.0}, "dissociation_energy_of_MnCl2⁻_into_these_in_ωB97M-V_eV": 2.64}, {"ion pair": "e⁻ + MnCl2 → MnCl⁺ + Cl⁻ + e⁻", "eV": {"ωB97M-V": 8.78, "PBE0-D3(BJ)": 8.82, "r²SCAN-D4": 8.87, "B2GP-PLYP-D3(BJ)": 8.81, "CCSD(T)": 8.87}, "agreement": "They agree on its sign, and span 0.09 eV (1% of ωB97M-V's).", "of_which_eV": {"zero-point": -0.03, "spin–orbit": 0.0}}]}], "notes": ["In ωB97M-V the lowest dissociative ionisation here is e⁻ + MnCl2 → MnCl⁺ + Cl + 2 e⁻, at 12.36 eV. It's the lowest in the other methods too.", "In ωB97M-V the lowest dissociative attachment here is e⁻ + MnCl2 → MnCl + Cl⁻, at 1.02 eV. It's the lowest in the other methods too."]}, "structures": [{"species": "MnCl2", "spin": "sextet", "⟨S²⟩_in_ωB97M-V": 8.76, "in_ωB97X-D3(BJ)": {"parts": [{"part": "Mn", "count": 1, "Hirshfeld_charge_e": 0.56, "Hirshfeld_spin": 4.76}, {"part": "Cl", "count": 2, "distances_Å": {"Mn–Cl": 2.183}, "Hirshfeld_charge_e": -0.28, "Hirshfeld_spin": 0.12}], "angles_degrees": {"Cl–Mn–Cl": [180]}, "zero_point_energy_eV": 0.061, "harmonic_wavenumbers_cm⁻¹": "79 80 339 490", "atoms_Å": "Mn 0.000 0.000 0.000; Cl 2.042 -0.185 0.749; Cl -2.042 0.185 -0.749"}}, {"species": "MnCl2⁺", "spin": "quintet", "⟨S²⟩_in_ωB97M-V": 6.26, "spins_relaxed": ["singlet", "triplet", "quintet", "septet"], "electronic_energies_of_other_low_spins_over_this_one_eV": {"septet": {"ωB97M-V": 0.46, "PBE0-D3(BJ)": 0.49, "r²SCAN-D4": 0.86, "B2GP-PLYP-D3(BJ)": 0.25}}, "starts_relaxed": {"by the learned potential": 40, "by DFT": 16}, "in_ωB97X-D3(BJ)": {"parts": [{"part": "Mn", "count": 1, "Hirshfeld_charge_e": 0.84, "Hirshfeld_spin": 4.12}, {"part": "Cl", "count": 2, "distances_Å": {"Mn–Cl": 2.07}, "Hirshfeld_charge_e": 0.08, "Hirshfeld_spin": -0.06}], "angles_degrees": {"Cl–Mn–Cl": [107]}, "zero_point_energy_eV": 0.062, "harmonic_wavenumbers_cm⁻¹": "106 408 494", "atoms_Å": "Mn 0.000 0.000 0.000; Cl 1.131 -0.179 1.724; Cl -1.974 0.161 0.601"}}, {"species": "MnCl2⁻", "spin": "quintet", "⟨S²⟩_in_ωB97M-V": 6.2, "spins_relaxed": ["singlet", "triplet", "quintet", "septet"], "starts_relaxed": {"by the learned potential": 40, "by DFT": 14}, "in_ωB97X-D3(BJ)": {"parts": [{"part": "Mn", "count": 1, "Hirshfeld_charge_e": -0.12, "Hirshfeld_spin": 3.89}, {"part": "Cl", "count": 2, "distances_Å": {"Mn–Cl": 2.232}, "Hirshfeld_charge_e": -0.44, "Hirshfeld_spin": 0.05}], "angles_degrees": {"Cl–Mn–Cl": [180]}, "zero_point_energy_eV": 0.053, "harmonic_wavenumbers_cm⁻¹": "90 90 280 399", "atoms_Å": "Mn 0.000 0.000 0.000; Cl 2.085 -0.172 0.780; Cl -2.082 0.186 -0.783"}}], "notes_on_the_results": {"doubts": ["In the reference determinant of CCSD(T), MnCl2⁺ is a mixture of spins (⟨S²⟩ is 6.48, against 6.00 for a pure quintet), which makes CCSD(T) and B2GP-PLYP-D3(BJ) less sure.", "In the reference determinant of B2GP-PLYP-D3(BJ), MnCl2⁻ is a mixture of spins (⟨S²⟩ is 6.61, against 6.00 for a pure quintet), which makes B2GP-PLYP-D3(BJ) less sure.", "In ωB97M-V, MnCl2⁺ at the neutral's structure is a mixture of spins (⟨S²⟩ is 6.62, against 6.00 for a pure quintet), and no energy is corrected for that.", "In the reference determinant of B2GP-PLYP-D3(BJ), MnCl2⁻ at the neutral's structure is a mixture of spins (⟨S²⟩ is 6.59, against 6.00 for a pure quintet), which makes B2GP-PLYP-D3(BJ) less sure."]}, "run_times": ["ωB97X-D3(BJ) relaxations of a neutral species, with its vibrations, and its single points in four functionals and with spin–orbit coupling, and its ions at that structure, its Hartree–Fock orbitals and its dipole in small fields, in PySCF, 3 runs (1 to 3 atoms): 20 to 330 s each on 4 vCPUs (AMD EPYC).", "CCSD(T) in a quadruple-zeta basis, in PySCF, 9 runs (2 to 3 atoms): 37 to 363 s each on 8 vCPUs (AMD EPYC, Intel Xeon).", "search over the ions' shapes, conformers and spins, with the learned potential OrbMol-v2 (3 atoms): 20 s on 4 vCPUs (AMD EPYC).", "ωB97X-D3(BJ) relaxations of a cation, with its vibrations, and its single points in four functionals and with spin–orbit coupling, in PySCF, 3 runs (1 to 3 atoms): 14 to 447 s each on 4 vCPUs (AMD EPYC, Intel Xeon).", "ωB97X-D3(BJ) relaxations of an anion, with its vibrations, and its single points in four functionals and with spin–orbit coupling, in PySCF, 3 runs (1 to 3 atoms): 13 to 278 s each on 4 vCPUs (AMD EPYC).", "CCSD(T) in a quadruple-zeta basis, in PySCF, 3 runs (1 atoms): 6 to 10 s each on 4 vCPUs (AMD EPYC)."]}